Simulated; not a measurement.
{"formula": "Ba6Mo3O14", "space_group": "P3", "property": "electric field gradients and quadrupole couplings", "method": {"name": "r²SCAN+U (U = 2.7 eV on Mo)", "program": "dft", "known_error": "In our tests on 74 crystals, none a known magnet or with a U, 83 quadrupole couplings lay typically 10% from the measured ones, but small ones can be far off, and in four salts with nearly degenerate d orbitals Fe's Mössbauer splittings were mostly 1.6 to 3 times too large."}, "notes": ["The gradients are for atoms at rest. Vzz is the tensor's principal value of largest size. A coupling is the size of eQVzz/h, for the isotope's tabulated quadrupole moment Q (Stone, IAEA, INDC(NDS)-0833, 2021). A site's number counts its element's sites in the structure's order.", "The gradients are those of the magnetic state, whose order, uneven filling of the orbitals or slight distortion can give a site a gradient or an asymmetry that the structure's symmetry forbids. Where it makes a site's atoms differ, the largest is given. An NQR line leaves out the hyperfine field of that order, which would split it.", "The remaining notes are on the crystal's structure and ground state.", "The gap in r²SCAN+U may be too narrow, but a U on Mo or W can also open a gap in a crystal that is really a metal.", "r²SCAN+U can choose the wrong magnetic order, or give one to a crystal that really has none."], "caution": "Some of these results are doubtful; see the notes after them.", "values": {"sites": {"Ba1": {"Vzz_1e21_V_per_m2": -13.8, "asymmetry": 0.91, "isotope": "137Ba", "quadrupole_coupling_size_MHz": 78.6, "highest_NQR_line_MHz": 44.4}, "Ba2": {"Vzz_1e21_V_per_m2": -11.4, "asymmetry": 0.92, "isotope": "137Ba", "quadrupole_coupling_size_MHz": 65.0, "highest_NQR_line_MHz": 36.8}, "Mo1": {"Vzz_1e21_V_per_m2": -1.31, "asymmetry": 0.0, "isotope": "95Mo", "quadrupole_coupling_size_MHz": 0.695, "highest_NQR_line_MHz": 0.208}, "Mo2": {"Vzz_1e21_V_per_m2": -3.39, "asymmetry": 0.0, "isotope": "95Mo", "quadrupole_coupling_size_MHz": 1.8, "highest_NQR_line_MHz": 0.541}, "Mo3": {"Vzz_1e21_V_per_m2": 19.8, "asymmetry": 0.0, "isotope": "95Mo", "quadrupole_coupling_size_MHz": 10.5, "highest_NQR_line_MHz": 3.15}, "O1": {"Vzz_1e21_V_per_m2": 1.14, "asymmetry": 0.0, "Vzz_axis": "along c (towards a neighbouring Mo)", "isotope": "17O", "quadrupole_coupling_size_MHz": 0.703, "highest_NQR_line_MHz": 0.211}, "O2": {"Vzz_1e21_V_per_m2": 1.02, "asymmetry": 0.0, "Vzz_axis": "along c (towards a neighbouring Mo)", "isotope": "17O", "quadrupole_coupling_size_MHz": 0.63, "highest_NQR_line_MHz": 0.189}, "O3": {"Vzz_1e21_V_per_m2": 1.46, "asymmetry": 0.6, "Vzz_axis": "towards a neighbouring Mo", "isotope": "17O", "quadrupole_coupling_size_MHz": 0.901, "highest_NQR_line_MHz": 0.255}, "O4": {"Vzz_1e21_V_per_m2": 1.65, "asymmetry": 0.93, "Vzz_axis": "towards a neighbouring Mo", "isotope": "17O", "quadrupole_coupling_size_MHz": 1.02, "highest_NQR_line_MHz": 0.274}, "O5": {"Vzz_1e21_V_per_m2": 4.3, "asymmetry": 0.56, "Vzz_axis": "towards a neighbouring Mo", "isotope": "17O", "quadrupole_coupling_size_MHz": 2.66, "highest_NQR_line_MHz": 0.758}, "O6": {"Vzz_1e21_V_per_m2": 4.4, "asymmetry": 0.57, "Vzz_axis": "towards a neighbouring Mo", "isotope": "17O", "quadrupole_coupling_size_MHz": 2.73, "highest_NQR_line_MHz": 0.775}}}, "structure": {"cell": {"a": 9.785, "c": 5.069}, "sites": [["Ba", "3d", 0.0044, 0.4311, 0], ["Ba", "3d", 0.3286, 0.2318, 0.5406], ["Mo", "1a", 0, 0, 0.0935], ["Mo", "1b", "1/3", "2/3", 0.5609], ["Mo", "1c", "2/3", "1/3", 0.2672], ["O", "1a", 0, 0, 0.7437], ["O", "1b", "1/3", "2/3", 0.2118], ["O", "3d", 0.0596, 0.1917, 0.213], ["O", "3d", 0.2009, 0.7246, 0.685], ["O", "3d", 0.4618, 0.2742, 0.0511], ["O", "3d", 0.523, 0.1281, 0.4827]], "relaxed_in": "r²SCAN+U (U = 2.7 eV on Mo)", "starting_structure": "a calculated one from the Alexandria database"}, "ground_state": {"method": "r²SCAN+U", "program": "dft", "energy_above_hull_meV_per_atom": 94, "magnetic_order": "antiferromagnetic", "kind_of_order_is_decided_in_this_method": false}, "notes_on_the_results": {"notes": ["By Löwdin's projections, O4's p orbital along the axis of Vzz holds 1.54 electrons, and the two across it 1.63 each on average; O5's p orbital along the axis of Vzz holds 1.61 electrons, and the two across it 1.69 each on average; O6's p orbital along the axis of Vzz holds 1.61 electrons, and the two across it 1.69 each on average. These counts move charge from anions to cations, so they compare only between sites with like neighbours, and to about 0.03 electron. So small an imbalance says little about the gradient.", "Where the asymmetry is near 1, Vzz's sign and axis say little.", "The remaining notes are on the crystal's structure and ground state.", "Started from a learned potential's guess instead, DFT relaxes the crystal into another form, with space group P1 and 18.38 Å³ per atom, which is 5 meV per atom lower.", "The electrons with a U may settle in several states, and this is the lowest that a search found in this cell."]}, "run_times": {"this_property": ["r²SCAN+U single point with electric field gradients (46 atoms, 4×4×4 k-mesh, spin-polarised): 3.7 min on 16 vCPUs (AMD EPYC).", "r²SCAN+U single point (46 atoms, 4×4×4 k-mesh, spin-polarised): 4.2 min on 16 vCPUs (AMD EPYC).", "Together these used 2.1 vCPU-hours."]}}